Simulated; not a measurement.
{"formula": "SrBiAuSe3", "space_group": "P2_1/m", "property": "electric field gradients and quadrupole couplings", "method": {"name": "r²SCAN+rVV10", "program": "dft", "known_error": "These runs use's own PAW data, which differ from the ground state's."}, "notes": ["Spin–orbit coupling is left out, which can move the gradients at and beside Bi and Au. In our tests it moved some heavy elements' by next to nothing, and Bi's in Bi₂Se₃ by over half."], "caution": "Some of these results are doubtful; see the notes after them.", "structure": {"cell": {"a": 8.327, "b": 4.065, "c": 10.296, "beta": 116.72}, "sites": [["Sr", "2e", 0.2655, 0.25, 0.2471], ["Bi", "2e", 0.7377, 0.25, 0.1586], ["Au", "2e", 0.1091, 0.25, 0.5021], ["Se", "2e", 0.0604, 0.25, 0.8937], ["Se", "2e", 0.5398, 0.25, 0.8624], ["Se", "2e", 0.6948, 0.25, 0.4924]], "relaxed_in": "r²SCAN+rVV10", "starting_structure": "a calculated one from the Alexandria database"}, "values": {"sites": {"Sr": {"Vzz_1e21_V_per_m2": -1.01, "asymmetry": 0.24, "isotope": "87Sr", "quadrupole_coupling_size_MHz": 7.44, "highest_NQR_line_MHz": 1.23}, "Bi": {"Vzz_1e21_V_per_m2": -13.1, "asymmetry": 0.38, "Vzz_axis": "at 17° to its shortest bond (to Se)", "isotope": "209Bi", "quadrupole_coupling_size_MHz": 134, "highest_NQR_line_MHz": 22.0}, "Au": {"Vzz_1e21_V_per_m2": 31.7, "asymmetry": 0.34, "isotope": "197Au", "quadrupole_coupling_size_MHz": 419, "highest_NQR_line_MHz": 214}, "Se1": {"Vzz_1e21_V_per_m2": -21.5, "asymmetry": 0.04}, "Se2": {"Vzz_1e21_V_per_m2": 17.9, "asymmetry": 0.33}, "Se3": {"Vzz_1e21_V_per_m2": -27.3, "asymmetry": 0.17}}}, "ground_state": {"method": "r²SCAN+rVV10", "program": "dft", "energy_above_hull_meV_per_atom": 68, "magnetic_order": "none"}, "notes_on_the_results": {"notes": ["The gradients are for atoms at rest. Vzz is the tensor's principal value of largest size. A coupling is the size of eQVzz/h, for the isotope's tabulated quadrupole moment Q (Stone, IAEA, INDC(NDS)-0833, 2021, and for Bi arXiv:2503.19488). A site's number counts its element's sites in the structure's order.", "By Löwdin's projections in the DFT code, Bi's p orbital along the axis of Vzz holds 0.81 electrons, and the two across it 0.77 each on average. These counts move charge from anions to cations, so they compare only between sites with like neighbours, and to about 0.03 electron. In our tests an imbalance of under 0.2 electron followed the gradient poorly.", "The gradient at Au is less sure than the known error says. Those of linear gold(I) were 11 to 38% too small, and those of square-planar gold(III) up to 1.9 mm/s off, most of all where the measured one is near zero.", "At Sr, Au, Se1, Se2 and Se3, a coarser mesh of k-points may change the gradient by up to a quarter, or by 0.04 × 10²¹ V/m² where it is small.", "The remaining notes are on the crystal's structure and ground state.", "The crystal's relaxation moved far from the starting structure."]}, "run_times": {"this_property": ["r²SCAN+rVV10 single point with electric field gradients (12 atoms, 630 k-points): 45 s on 16 vCPUs (Intel Xeon).", "r²SCAN+rVV10 single point with electric field gradients on a coarser k-mesh as a check (12 atoms, 280 k-points): 2.5 min on 4 vCPUs (Intel Xeon).", "r²SCAN+rVV10 single point (12 atoms, 280 k-points): 27 s on 16 vCPUs (AMD EPYC).", "Together these used 29 vCPU-minutes."]}}